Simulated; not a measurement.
{"material": "amorphous SiO₂/largely crystalline HfO₂ with an oxide layer of 75% Y and 25% Li", "family": "dipole layers between amorphous silica and largely crystalline hafnia", "design": {"dopant": "Li", "codopant": "Y", "share": 75}, "added_cations_1e14_per_cm2": {"Li": 1.81, "Y": 5.44}, "method": "Learned potentials made this structure. NEP89 quenched the two films, and PET-MAD relaxed them, and then, with every mass set to 25 u, melted the middle of the stack at 5000 K, held it at 3200 K for 4.5 ps, cooled it to 1400 K in 9 ps and then to 100 K, and relaxed it. r²SCAN at 500 eV (PAW, Γ point, dipole correction) then relaxed it for up to 12 steps, towards 0.12 eV/Å. Atoms tagged 0 stayed where the potentials put them, and those tagged 2 moved as one body. The undoped stacks' and crystalline oxides' values were calculated beforehand in the DFT code, with the same PAW files. A threshold shift is the vacuum step of a blank, which is the same stack with a layer of HfO₂, less this stack's.", "check_against_measurements": "This method missed its check: for six elements, differences between mean shifts were 0.32 V off, where 0.25 was allowed and predicting no change gives 0.44. That supports a large change's direction, and not its size. The other quantities are unchecked. No measured shift was compared for Li. Measured with Y alone, in other stacks: −0.14 V for 0.1 nm of its oxide, and −0.22 V for 0.7 nm (Zheng et al., IEEE Transactions on Electron Devices, 2022).", "limits": "There is no silicon channel, gate metal or fixed charge, and the layer was put at the interface by hand. The potentials have no explicit long-range electrostatics. PET-MAD's energies favour large dipoles more than r²SCAN's do, so it probably exaggerates differences between layers. The slab's free faces can set its gap. The melt's height is fixed by an assumed volume for each oxide, which the added thickness mostly repeats.", "note": "This is one small glass. Its step scatters from glass to glass by 0.6 to 1.2 V, depending on the layer, so only the mean of many is a prediction. A state's shares are as the DFT code divides it among the atoms, and another division would give other shares.", "zero_of_the_shifts": "The blank only adds HfO₂ to HfO₂, which should shift nothing, yet its vacuum step lies 0.26 ± 0.05 V from that of the stack with no layer, for an unknown cause. So the zero of these shifts is unsure by about that much, and those from the blank were mostly more negative than the measured ones.", "threshold_shift_of_all_cells_V": {"mean": -0.529, "standard_error": 0.073, "cells": 128, "mean_from_the_stack_with_no_layer": -0.265}, "r2SCAN": {"vacuum_step_hafnia_less_silica_eV": 0.306, "slab_gap_eV": 3.743, "highest_filled_state_shares": {"Si": 0.0, "O": 0.96, "Hf": 0.04, "Y": 0.0, "Li": 0.0}, "lowest_empty_state_shares": {"Si": 0.03, "O": 0.44, "Hf": 0.38, "Y": 0.15, "Li": 0.0}, "threshold_shift_V": -1.834, "largest_force_left_eV_per_angstrom": 0.088, "dopants": {"Li": {"effective_coordination_number": 4.25, "oxygen_bond_angstrom": 2.099, "share_of_its_oxygens_on_Si": 0.38, "share_of_its_oxygens_on_Hf": 0.62}, "Y": {"effective_coordination_number": 5.2, "oxygen_bond_angstrom": 2.263, "share_of_its_oxygens_on_Si": 0.56, "share_of_its_oxygens_on_Hf": 0.67}}, "Si_O_Si_bridges": 39, "oxygens_on_one_Si": 18, "O_O_bonds": 0}, "structure_from_the_learned_potentials": {"cell_angstrom": [10.5, 10.5, 29.0], "elements": "Si O O O O O O O O O Si O Si O O Si Si Si O O O O Si O O O O O Si O O Si O O O Si Si O O O O O O O O Si O Si O O Si Si Si O Si Si Si Si O O Si O O Si O O O Si O O Si O O O Hf Hf Hf O O Hf Hf O O O O Hf O O O Hf O O Hf O O O Hf O O Hf Hf Hf O Hf O O O O Hf O Hf O O O Hf Hf O O O O Hf O Hf O Hf O O O O Hf O O O O O O O Hf O O O O Hf Hf Y Y O Li O O O O O O Y Li O Y O Y Y O", "tags": "101111111000101100001001001001001111110001001000101111111000110011000111211211111111222211121212121221211221222221112122212122121222112111211222111111111111111111", "positions_angstrom": [[5.875, 4.648, 12.637], [1.604, 3.578, 8.751], [9.051, 1.411, 9.98], [0.157, 3.019, 11.037], [6.579, 5.461, 11.417], [8.026, 9.633, 9.894], [7.115, 10.358, 12.46], [3.662, 6.521, 10.695], [5.488, 9.422, 10.743], [5.848, 6.997, 9.113], [1.526, 3.075, 7.218], [8.261, 9.441, 5.486], [6.191, 1.158, 16.489], [1.726, 1.472, 7.152], [0.597, 8.829, 14.008], [1.091, 7.287, 14.072], [8.939, 3.014, 6.133], [4.393, 4.19, 7.16], [9.164, 0.213, 7.609], [5.529, 4.785, 6.101], [4.609, 1.368, 10.289], [5.599, 0.946, 6.315], [9.341, 0.075, 5.992], [0.17, 6.084, 14.679], [7.541, 5.536, 7.671], [2.897, 3.779, 6.554], [4.034, 1.049, 12.786], [0.413, 10.182, 5.73], [8.28, 0.438, 8.93], [8.948, 5.998, 12.482], [4.138, 5.215, 8.392], [7.196, 8.347, 6.119], [1.455, 5.142, 10.776], [7.475, 7.944, 11.772], [0.046, 0.509, 12.165], [9.742, 1.735, 11.432], [2.244, 8.679, 9.161], [5.072, 3.406, 11.972], [1.435, 9.415, 7.97], [3.192, 10.084, 6.082], [8.231, 4.339, 5.429], [8.799, 2.238, 12.654], [5.116, 2.912, 7.855], [6.744, 0.899, 8.645], [8.385, 6.579, 9.838], [7.1, 5.345, 6.111], [7.702, 2.66, 7.156], [7.386, 6.855, 8.615], [2.924, 9.757, 10.234], [7.171, 6.848, 5.431], [1.507, 3.595, 10.375], [4.293, 6.598, 9.183], [1.461, 2.25, 15.795], [6.98, 4.128, 13.685], [4.438, 10.324, 9.895], [7.895, 6.424, 11.38], [7.073, 9.365, 11.163], [1.708, 10.411, 6.714], [7.702, 8.119, 7.648], [9.097, 1.572, 5.341], [4.117, 2.184, 11.606], [1.784, 6.924, 12.615], [4.488, 10.1, 8.311], [6.295, 1.896, 7.453], [1.357, 7.718, 10.121], [0.824, 2.046, 17.339], [5.653, 8.899, 6.136], [4.717, 10.113, 6.702], [10.487, 3.394, 6.643], [2.665, 2.779, 11.173], [2.058, 6.584, 11.081], [3.371, 7.73, 8.459], [4.594, 5.999, 23.659], [0.653, 6.119, 20.023], [4.373, 7.286, 14.506], [6.032, 9.502, 22.132], [9.284, 2.745, 16.786], [8.692, 8.922, 15.338], [6.243, 8.227, 14.049], [5.418, 10.038, 13.675], [1.609, 7.712, 19.067], [0.877, 9.435, 20.024], [6.317, 2.356, 19.944], [5.96, 6.099, 20.006], [2.152, 6.001, 23.608], [0.782, 2.502, 22.127], [9.844, 9.501, 23.659], [4.918, 0.752, 21.841], [0.01, 4.578, 17.487], [6.971, 4.238, 19.456], [8.472, 5.717, 19.388], [10.167, 7.752, 21.844], [4.559, 6.394, 18.24], [4.919, 7.75, 21.846], [6.077, 7.722, 18.02], [10.168, 4.252, 21.843], [6.886, 8.432, 16.273], [2.152, 2.502, 23.6], [8.607, 3.167, 18.766], [8.698, 4.25, 23.236], [6.035, 2.501, 22.137], [7.402, 0.695, 19.463], [9.844, 6.001, 23.659], [7.431, 7.575, 19.507], [6.755, 0.099, 17.603], [4.918, 4.25, 21.845], [2.194, 0.749, 21.645], [9.317, 0.402, 18.8], [0.783, 6.002, 22.133], [2.152, 9.505, 23.606], [3.446, 4.249, 23.233], [7.403, 2.504, 23.615], [7.446, 4.247, 21.652], [4.607, 1.234, 16.652], [0.687, 0.794, 19.188], [10.225, 4.472, 19.41], [7.446, 0.757, 21.652], [0.599, 2.657, 19.984], [7.445, 7.751, 21.651], [4.593, 9.5, 23.656], [3.446, 0.75, 23.231], [0.491, 7.616, 17.405], [6.032, 6.0, 22.135], [6.609, 0.492, 15.009], [3.447, 7.75, 23.234], [7.403, 9.505, 23.606], [6.667, 9.469, 20.039], [2.196, 4.253, 21.646], [8.444, 8.426, 17.952], [8.697, 7.751, 23.235], [9.846, 2.5, 23.656], [10.167, 0.751, 21.841], [7.36, 6.596, 15.812], [9.303, 0.762, 16.119], [4.593, 2.499, 23.659], [7.054, 2.515, 16.6], [8.596, 4.291, 15.752], [9.878, 9.38, 16.983], [7.403, 6.002, 23.608], [3.704, 8.973, 13.419], [1.245, 10.088, 17.628], [2.195, 7.751, 21.65], [0.783, 9.501, 22.131], [8.698, 0.751, 23.235], [1.794, 5.434, 16.422], [9.297, 4.224, 13.706], [2.653, 5.882, 18.393], [8.092, 7.362, 13.99], [4.508, 6.165, 16.23], [4.851, 8.992, 15.791], [0.084, 2.739, 14.981], [4.901, 5.606, 13.534], [2.4, 7.207, 15.076], [5.752, 4.652, 17.965], [6.365, 4.638, 15.795], [9.26, 6.006, 16.418], [3.42, 8.312, 18.393], [1.974, 10.354, 13.145], [2.464, 3.498, 15.788], [3.306, 10.029, 16.864], [8.877, 0.342, 14.037], [2.023, 0.827, 15.158]]}, "structure_after_r2SCAN": {"cell_angstrom": [10.5, 10.5, 29.0], "elements": "Si O O O O O O O O O Si O Si O O Si Si Si O O O O Si O O O O O Si O O Si O O O Si Si O O O O O O O O Si O Si O O Si Si Si O Si Si Si Si O O Si O O Si O O O Si O O Si O O O Hf Hf Hf O O Hf Hf O O O O Hf O O O Hf O O Hf O O O Hf O O Hf Hf Hf O Hf O O O O Hf O Hf O O O Hf Hf O O O O Hf O Hf O Hf O O O O Hf O O O O O O O Hf O O O O Hf Hf Y Y O Li O O O O O O Y Li O Y O Y Y O", "tags": "101111111000101100001001001001001111110001001000101111111000110011000111211211111111222211121212121221211221222221112122212122121222112111211222111111111111111111", "positions_angstrom": [[5.787, 4.738, 12.53], [1.604, 3.578, 8.751], [9.04, 1.471, 9.909], [0.04, 3.165, 10.982], [6.575, 5.481, 11.316], [8.038, 9.64, 9.888], [7.12, 10.399, 12.406], [3.673, 6.568, 10.688], [5.464, 9.486, 10.727], [5.848, 6.997, 9.113], [1.526, 3.075, 7.218], [8.261, 9.441, 5.486], [6.12, 1.304, 16.337], [1.726, 1.472, 7.152], [0.518, 8.986, 13.815], [1.015, 7.454, 14.001], [8.939, 3.014, 6.133], [4.393, 4.19, 7.16], [9.164, 0.213, 7.609], [5.529, 4.785, 6.101], [4.544, 1.426, 10.23], [5.599, 0.946, 6.315], [9.341, 0.075, 5.992], [0.083, 6.274, 14.618], [7.541, 5.536, 7.671], [2.897, 3.779, 6.554], [4.05, 1.165, 12.74], [0.413, 10.182, 5.73], [8.28, 0.438, 8.93], [8.925, 6.076, 12.438], [4.138, 5.215, 8.392], [7.196, 8.347, 6.119], [1.509, 5.164, 10.772], [7.387, 7.956, 11.715], [0.027, 0.644, 12.072], [9.678, 1.838, 11.366], [2.248, 8.682, 9.153], [4.922, 3.565, 11.808], [1.435, 9.415, 7.97], [3.192, 10.084, 6.082], [8.231, 4.339, 5.429], [8.697, 2.297, 12.56], [5.116, 2.912, 7.855], [6.744, 0.899, 8.645], [8.415, 6.613, 9.81], [7.1, 5.345, 6.111], [7.702, 2.66, 7.156], [7.386, 6.855, 8.615], [2.901, 9.786, 10.214], [7.171, 6.848, 5.431], [1.451, 3.626, 10.367], [4.293, 6.608, 9.176], [1.383, 2.425, 15.662], [6.856, 4.165, 13.578], [4.406, 10.369, 9.881], [7.871, 6.462, 11.334], [7.048, 9.398, 11.136], [1.708, 10.411, 6.714], [7.702, 8.119, 7.648], [9.097, 1.572, 5.341], [4.053, 2.26, 11.539], [1.779, 6.98, 12.597], [4.488, 10.1, 8.311], [6.295, 1.896, 7.453], [1.355, 7.717, 10.094], [0.753, 2.223, 17.206], [5.653, 8.899, 6.136], [4.717, 10.113, 6.702], [10.487, 3.394, 6.643], [2.528, 2.707, 11.168], [2.07, 6.618, 11.077], [3.377, 7.74, 8.442], [4.387, 6.201, 23.486], [0.496, 6.32, 19.857], [4.271, 7.416, 14.375], [5.826, 9.704, 21.959], [9.186, 2.89, 16.675], [8.65, 9.038, 15.252], [6.17, 8.315, 13.95], [5.376, 10.142, 13.601], [1.508, 7.907, 18.971], [0.689, 9.613, 19.86], [6.155, 2.539, 19.77], [5.785, 6.288, 19.841], [1.946, 6.203, 23.434], [0.576, 2.704, 21.954], [9.638, 9.703, 23.486], [4.711, 0.954, 21.668], [-0.103, 4.734, 17.348], [6.825, 4.417, 19.305], [8.31, 5.911, 19.253], [9.96, 7.954, 21.671], [4.45, 6.57, 18.108], [4.712, 7.952, 21.672], [5.956, 7.905, 17.862], [9.962, 4.454, 21.67], [6.81, 8.579, 16.151], [1.946, 2.704, 23.427], [8.462, 3.359, 18.62], [8.492, 4.452, 23.063], [5.829, 2.703, 21.964], [7.267, 0.889, 19.313], [9.638, 6.203, 23.485], [7.279, 7.768, 19.366], [6.662, 0.244, 17.456], [4.712, 4.452, 21.671], [1.987, 0.951, 21.472], [9.213, 0.638, 18.658], [0.577, 6.204, 21.96], [1.946, 9.707, 23.432], [3.239, 4.451, 23.06], [7.197, 2.706, 23.442], [7.24, 4.449, 21.479], [4.53, 1.383, 16.449], [0.597, 1.002, 19.053], [10.063, 4.678, 19.261], [7.239, 0.959, 21.479], [0.424, 2.863, 19.825], [7.238, 7.953, 21.478], [4.387, 9.702, 23.483], [3.24, 0.952, 23.057], [0.397, 7.798, 17.297], [5.826, 6.202, 21.961], [6.584, 0.61, 14.891], [3.241, 7.952, 23.061], [7.196, 9.707, 23.432], [6.49, 9.675, 19.871], [1.989, 4.455, 21.473], [8.333, 8.628, 17.876], [8.491, 7.953, 23.062], [9.64, 2.702, 23.483], [9.96, 0.953, 21.668], [7.306, 6.734, 15.727], [9.242, 0.909, 15.992], [4.387, 2.701, 23.486], [6.968, 2.664, 16.475], [8.507, 4.417, 15.61], [9.791, 9.546, 16.921], [7.197, 6.204, 23.434], [3.639, 9.11, 13.294], [1.174, 10.271, 17.51], [1.989, 7.953, 21.477], [0.576, 9.703, 21.958], [8.492, 0.953, 23.062], [1.685, 5.615, 16.333], [9.2, 4.269, 13.598], [2.548, 6.073, 18.286], [8.056, 7.457, 13.941], [4.419, 6.332, 16.084], [4.779, 9.158, 15.637], [0.004, 2.875, 14.844], [4.836, 5.737, 13.398], [2.305, 7.434, 15.029], [5.629, 4.821, 17.807], [6.276, 4.788, 15.673], [9.188, 6.136, 16.239], [3.33, 8.49, 18.285], [1.94, 10.528, 13.053], [2.36, 3.694, 15.633], [3.237, 10.182, 16.761], [8.879, 0.39, 13.942], [1.956, 1.002, 15.03]]}, "run_times": ["melt and quench of 2 cells with the learned potential PET-MAD, 64 runs (162 atoms): 1,920 to 5,790 s each on 4 vCPUs (AMD EPYC, Intel Xeon).", "r²SCAN relaxation, 128 runs (162 atoms): 92 to 1,271 s each on 16 vCPUs (AMD EPYC, Intel Xeon).", "HSE06 single point, 4 runs (162 atoms): 438 to 804 s each on 16 vCPUs (AMD EPYC, Intel Xeon)."]}